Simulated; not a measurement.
{"formula": "MoFeB2", "space_group": "Amm2", "property": "optical response and colour of a metal", "method": {"name": "r²SCAN", "program": "dft", "known_error": "In our tests on 21 metals, its reflectance near 633 nm missed the measured one by 4 percentage points in the median, but by 19 to 28 in copper, TiN and AuAl₂, and in an earlier test by 38 in VN."}, "notes": ["The spectrum is that of independent particles, without local fields or spin–orbit coupling. The free electrons' damping isn't calculated, but taken as 0.1 eV. The transitions between bands are smeared by 0.1 eV, and their lifetimes, which would smooth peaks and dips, are left out.", "A reflectance is a flat surface's at normal incidence, and the colour is that of its mirror reflection in daylight. They and ε are means over polarisations. The film is free-standing and has that mean ε, and the sunlight is AM1.5G. The sphere is far smaller than the wavelength, and a value for a range is a mean over photon energy.", "These are the figures of the magnetic order that is given, and can change much with that order. The plasma energy and colour can be far off if the moments are false.", "The lowest plasmon is taken as the first energy at which ε₁ rises through zero with an ε₂ under 2, or under 5 if that zero is sharp. The strongest peak of energy loss can lie far higher. Over 8 eV ε₁ often grazes zero, so the plasmon can be many eV wide, and another zero could have counted. Its energy hasn't been tested against measurement.", "The remaining notes are on the crystal's structure and ground state.", "r²SCAN puts the magnetic metals Cr, Fe and Co too low in energy beside many of their compounds, so one that has been made can seem unstable, most of all where that element is among its competing phases.", "r²SCAN can give a metal moments that are too large, or that the real one lacks, and can choose the wrong order."], "structure": {"cell": {"a": 3.028, "b": 3.093, "c": 8.01}, "sites": [["Mo", "2a", 0, 0, 0], ["Fe", "2b", 0.5, 0, 0.2861], ["B", "2a", 0, 0, 0.7139], ["B", "2b", 0.5, 0, 0.5868]], "relaxed_in": "r²SCAN", "starting_structure": "a calculated one from the Alexandria database"}, "values": {"unscreened_plasma_energy_of_free_electrons_eV": 4.64, "least_unscreened_plasma_energy_over_polarisations_eV": 4.46, "polarisation_of_plasmon_and_onset": "none, as they are those of the mean ε", "lowest_plasmon_eV": 23.87, "interband_onset_eV": null, "reflectance_percent": {"450 nm": 48, "550 nm": 54, "633 nm": 56, "650 nm": 56}, "permittivity_at_633_nm": {"ε1": 1.1, "ε2": 24}, "interband_ε2": {"0.5 eV": 27, "0.75 eV": 26, "1 eV": 39, "1.25 eV": 40, "1.5 eV": 34, "2 eV": 23, "3 eV": 15, "5 eV": 13}, "colour_CIELAB": {"L*": 78, "a*": -1, "b*": 6, "C*": 6}, "sunlight_absorbed_by_an_opaque_piece_percent": 42, "daylight_through_a_10_nm_film_percent": 21, "width_of_hyperbolic_range_eV": 0.0, "absorption_of_a_small_sphere_in_water_um2_per_um3": {"400 to 700 nm": 14, "700 to 1350 nm": 4.0}, "mean_interband_ε2_from_800_to_2500_nm": 34}, "ground_state": {"method": "r²SCAN", "program": "dft", "energy_above_hull_meV_per_atom": 50, "magnetic_order": "ferromagnetic"}, "notes_on_the_results": {"notes": ["The free electrons' plasma energy is 4.64 eV (4.9 along a, 4.6 along b and 4.5 along c). The mean ε₁ first rises through zero at 0.71 eV, but with an ε₂ of 30 that is too damped to count as a plasmon. The lowest zero that is sharp, or has little loss, is the plasmon at 23.87 eV.", "Up to 8 eV, the mean ε₂ of the transitions between bands has a local peak of 41 at 1.2 eV. It is already over 1 at 0.3 eV, the lowest energy that is looked at, so no onset is given. A clear window, in which it stays under 1 just above the plasmon, is looked for only where the plasmon lies under 5 eV.", "At 633 nm, by axis, ε is −1.8 + 19i along a, 3.3 + 25i along b and 1.8 + 27i along c. Depending on the polarisation, it reflects 55% along a, 55% along b and 57% along c, a contrast of 3 points by the unrounded values.", "The absorption of a small sphere of it in water has no strong, clear peak between 0.5 and 5 eV, but rises to 38 μm² per μm³ by 5 eV. The sphere's plasmon needs ε₁ near −3.5 and a small ε₂.", "From 3.77 eV to 5.59 eV, ε₁ is negative for one polarisation and positive for another, and that is the widest of several such stretches. But to count as hyperbolic it has to be larger in size than ε₂ in both, and no such range is 0.05 eV wide. Within that stretch it comes nearest at 4.00 eV, where ε is 5.1 + 10i along a, −2.7 + 16i along b and 2.5 + 11i along c."]}, "run_times": {"this_property": ["r²SCAN single point with independent-particle optics (4 atoms, 5,400 k-points, 2,700-point k-mesh for the optics, 44 bands, k·p interpolation between the k-points, spin-polarised): 44 s on 16 vCPUs (AMD EPYC)."]}}